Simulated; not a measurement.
{"formula": "Ti3NbIr2", "space_group": "Cmmm", "property": "orbital make-up of the electronic states", "method": {"name": "r²SCAN, with Löwdin's projections of the states", "program": "our DFT code", "known_error": "In our tests on 61 crystals, our DFT code and VASP agreed within 0.05 eV on a centre and 1 point on a share nine times in ten, but another choice of orbitals often changes a share by 10 to 60% of itself, and typically moves a centre by 0.1 eV, or by 0.3 for an early metal's d and 0.7 for a metal's p."}, "notes": ["Our DFT code projects the states on free atoms' orbitals, made orthogonal by Löwdin's method, and our own script averages over energy, so counts and shares are approximate.", "A shell's centre is the mean energy of the middle 80% of its filled states, over all its element's atoms, and its marks are the means around their 10% and 90% points. Its count includes its share of the bonds, so a formally empty shell has one too.", "Energies are from the Fermi level, and states are counted down to −12 eV, or −17 for Ti 3d and Nb 4d. A shell may have gaps between its marks, so its centre is a mean and needn't be a level. Weight in a distant band can pull a mark far out, and the centre too.", "Densities of states are of both spins, and are converged to about 5%, except beside narrow peaks and in dips. Those at the Fermi level are averaged over about 0.1 eV, so beside a steep edge they take in its tail.", "The rest of the states lies in shells that aren't named, such as most elements' outer s, or in no orbital, as between the atoms. Most metals' empty p shells aren't projected on, so their neighbours' counts and shares take in part of that weight.", "These states are calculated without spin–orbit coupling, which would split Ir 5d."], "structure": {"cell": {"a": 4.464, "b": 13.468, "c": 3.065}, "sites": [["Ti", "2a", 0, 0, 0], ["Ti", "4i", 0, 0.3316, 0], ["Nb", "2c", 0.5, 0, 0.5], ["Ir", "4j", 0, 0.1685, 0.5]], "relaxed_in": "r²SCAN", "starting_structure": "a calculated one from the Alexandria database"}, "values": {"filled_shells": {"Ti 3d": {"electrons_per_atom": 2.8, "centre_eV": -2.3, "lower_mark_eV": -4.8, "upper_mark_eV": -0.5}, "Nb 4d": {"electrons_per_atom": 4.6, "centre_eV": -1.76, "lower_mark_eV": -4.1, "upper_mark_eV": -0.4}, "Ir 5d": {"electrons_per_atom": 7.9, "centre_eV": -3.68, "lower_mark_eV": -5.1, "upper_mark_eV": -2.1}}, "states_at_the_fermi_level_per_eV_per_atom": 0.46, "mean_states_per_eV_per_atom_in_ranges_from_the_fermi_level": {"−1.5 to 0 eV": 0.81, "−0.3 to 0 eV": 0.63, "0 to 0.3 eV": 0.41, "0 to 1.5 eV": 1.11}, "shares_at_the_fermi_level_percent": {"Ti 3d": 49, "Nb 4d": 27, "Ir 5d": 9, "the rest": 15}, "states_at_the_fermi_level_per_eV_per_atom_of_its_element": {"Ti 3d": 0.45, "Nb 4d": 0.75, "Ir 5d": 0.13}}, "ground_state": {"method": "r²SCAN", "program": "our DFT code", "energy_above_hull_meV_per_atom": 3, "magnetic_order": "none"}, "notes_on_the_results": {"notes": ["Within 1.5 eV of the Fermi level the density of states, per eV and atom and averaged over about 0.1 eV, is highest (1.85) at the upper end of that range. Within 1.5 eV of the Fermi level it is lowest (0.38) at +0.25 eV."]}, "run_times": {"this_property": ["Our DFT code, r²SCAN single point with density of states (6 atoms, 972 k-points, 5,376-point k-mesh for the density of states): 31 s on 16 vCPUs (AMD EPYC)."]}}